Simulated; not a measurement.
{"formula": "Ba5Sr5In2", "space_group": "C2/m", "property": "magnetic ground state among collinear orders", "method": {"name": "r²SCAN", "program": "dft", "known_error": "On metals with no moment on V to Ni or in an f shell in our tests, it told rightly whether a magnet has a net moment or is an antiferromagnet in 4 of 7, gave moments to 7 of 18 that have no magnetic order, and made weak magnets' moments several times too large. Its competing phases and elements may have used any of our builds. Put on one zero, their energies agreed within 0.13 meV per atom in nine of ten, but about one magnetic run in fifty ended in another state."}, "notes": ["The moments are spins alone, and a site's is that within a sphere whose radius is about 0.4 of its atom's shortest bond.", "A label such as Ba1 counts that element's sites, in the structure's order.", "The polarisation is averaged over about 0.1 eV."], "caution": "Some of these results are doubtful; see the notes after them.", "values": {"magnetic_order": "ferrimagnetic", "kind_of_order_is_decided_in_this_method": true, "net_moment_μB_per_formula_unit": 0.59, "magnetisation_T": 0.011, "site_moments_μB": {"Ba1": 0.05, "Ba2": 0.1, "Ba3": -0.05, "Sr1": 0.14, "In": -0.08}, "spin_polarisation_at_fermi_level_percent": 20, "list_of_orders": [{"order": "weak moments", "energy_meV_per_magnetic_atom": 0}, {"order": "no moments", "energy_meV_per_magnetic_atom": 22}]}, "structure": {"cell": {"a": 19.034, "b": 5.951, "c": 12.556, "beta": 120.37}, "sites": [["Ba", "2a", 0, 0, 0], ["Ba", "4i", 0.1166, 0, 0.8093], ["Ba", "4i", 0.1694, 0, 0.5071], ["Sr", "2d", 0, 0.5, 0.5], ["Sr", "4i", 0.2403, 0, 0.17], ["Sr", "4i", 0.4267, 0, 0.7877], ["In", "4i", 0.3603, 0, 1.0019]], "relaxed_in": "r²SCAN", "starting_structure": "a calculated one from the Alexandria database"}, "ground_state": {"method": "r²SCAN", "program": "dft", "energy_above_hull_meV_per_atom": 72}, "notes_on_the_results": {"notes": ["By their coarse meshes of k-points, the list's energies can be several meV off.", "Spins are opposed in all of the Ba2–In pairs at 3.69 Å and in all at 4.00 Å. DFT often gives a metal weak moments that the real one lacks, so this one's may not be real.", "This is the lowest state found from two collinear starts. The list's distances and energies, per magnetic atom, are from rougher runs with fewer k-points, on the structure to which parallel spins first relaxed. With the two compared states relaxed and with the full k-points, the best other state whose large spins aren't parallel, which has no moments, lies 17.9 meV per magnetic atom higher. The atoms that count as magnetic here are 2/5 of the Ba, 1/5 of the Sr and all of the In."]}}